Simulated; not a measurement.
{"formula": "Sr2MgBiSb", "space_group": "Cmc2_1", "property": "point defect", "of": {"defect": "Bi vacancy"}, "method": {"name": "HSE06 supercell at one k-point, with the atoms held where r²SCAN+rVV10 left them after a search in PBEsol, and corrected for its size", "program": "VASP 6.6.1, with our DFT code for the band gap and the permittivities, and pydefect 0.10.1 for the correction", "known_error": "Seven anion vacancies' levels were 0.5 eV from measured ones on average."}, "notes": ["Charges from +3 to −3 were calculated, in a supercell of 50 atoms whose images lie 12.2 Å apart. There, at one mean-value k-point, away from Γ, VASP relaxed 17 defect structures with PBEsol, and then, with r²SCAN+rVV10, the best at each charge that the defect held. A relaxation stops, often at its first step in the second functional, once it is predicted to gain under 4 meV more in the first or 8 meV in the second, and that gain is counted. One that runs out of steps may have up to 50 meV left. The size correction (after Kumagai and Oba) uses a static permittivity of 14.9 to 15.8 by axis.", "The remaining notes are on the crystal's structure and ground state.", "Without spin–orbit coupling, the gap in r²SCAN+rVV10 of a compound of Pb, Bi or Po can be far wider than the real one, as it is in PbTe and Bi₂Te₃.", "With spin–orbit coupling a gap in r²SCAN+rVV10 is usually too narrow, so it needn't be nearer the real one than the gap without."], "caution": "Some of these results are doubtful; see the notes after them.", "structure": {"cell": {"a": 4.822, "b": 18.128, "c": 7.845}, "sites": [["Sr", "4a", 0, 0.0262, 0], ["Sr", "4a", 0, 0.1993, 0.3149], ["Mg", "4a", 0, 0.4051, 0.1557], ["Bi", "4a", 0, 0.173, 0.7501], ["Sb", "4a", 0, 0.4371, 0.7875]], "relaxed_in": "r²SCAN+rVV10", "starting_structure": "a calculated one from the Open Quantum Materials Database"}, "values": {"host_band_gap_eV": 1.18, "stable_charges": [2, 1, 0], "transition_levels": [{"charges": "+2/+1", "above_valence_band_eV": 0.11, "below_conduction_band_eV": 1.07}, {"charges": "+1/0", "above_valence_band_eV": 1.05, "below_conduction_band_eV": 0.13}]}, "ground_state": {"method": "r²SCAN+rVV10", "program": "our DFT code", "energy_above_hull_meV_per_atom": 0, "magnetic_order": "none"}, "notes_on_the_results": {"notes": ["VASP then ran HSE06 on four of the defect's structures and on the perfect cell, with the atoms held. Those are the states that were stable in r²SCAN or might become so, and the hybrid hasn't tested any other charge. The valence-band top is the perfect cell's highest level, moved by r²SCAN's step from its k-point to the true top, and the gap of 1.2 eV is HSE06's by our DFT code. These values leave out spin–orbit coupling, which narrows the ground state's gap by 0.34 eV.", "As the Fermi level rises through the gap, the defect's charge goes from +2 to +1, then 0. (+2/+1) lies 0.11 eV above the valence-band top and 1.07 eV below the conduction-band bottom. (+1/0) lies 1.05 eV above the valence-band top and 0.13 eV below the conduction-band bottom. No negative state was found to be stable in the gap (though the crossing (0/−1) lies only 0.31 eV inside the conduction band).", "Counting from the valence-band top, the study from r²SCAN+rVV10's energies, in the same gap, has (+2/+1) at 0.09 eV; (+1/0) at 0.98 eV.", "At a charge of +2, with one unpaired electron, its 2 nearest Mg (at first 2.89 Å away) move about 0.1 Å outwards, and its 4 nearest Sr (at first 3.31 to 3.45 Å away) move by up to 0.6 Å outwards. At a charge of +1, its 2 nearest Mg (at first 2.89 Å away) move about 0.15 Å inwards, and its 4 nearest Sr (at first 3.31 to 3.45 Å away) move by up to 0.4 Å outwards and 0.1 Å inwards. At a charge of 0, with one unpaired electron and 47% of the atoms' spin on two Mg and two Sr, its 2 nearest Mg (at first 2.89 Å away) move about 0.25 Å inwards, and its 4 nearest Sr (at first 3.31 to 3.45 Å away) move by up to 0.2 Å outwards and 0.3 Å inwards.", "That near the valence-band top, and at so high a charge, (+2/+1) may not lie in the gap at all, given the error of the correction for the cell's size."]}, "run_times": {"this_property": ["Our DFT code, r²SCAN single point, 2 runs (10 atoms): 14 s (36 k-points) and 28 s (144 k-points) on 4 vCPUs (AMD EPYC).", "Our DFT code, r²SCAN single point with band energies, 2 runs (10 atoms, 36 k-points): 17 s (bands at 17 k-points) and 34 s (bands at 62 k-points) on 4 vCPUs (AMD EPYC).", "Our DFT code, HSE06 single point with band energies (10 atoms, 48 k-points, bands at 1 k-point): 2.0 min on 16 vCPUs (AMD EPYC).", "Our DFT code, r²SCAN single point with band energies (10 atoms, 48 k-points, bands at 4 k-points): 8 s on 4 vCPUs (AMD EPYC).", "Our DFT code, r²SCAN DFPT Γ-point phonons, permittivity and Born charges with their ground state (10 atoms, 80 k-points, 270-point k-mesh for the density and further k-points of its own for the field's response): 1.7 min on 16 vCPUs (AMD EPYC).", "pydefect, finite-size charge corrections, 24 runs: 2 to 3 s each on 4 vCPUs, summing to 58 s.", "Its runs, timed or not, include those on the perfect crystal, and the semilocal search for the defect's structures."]}}